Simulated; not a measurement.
{"formula": "Li4TaNb3O12", "space_group": "R3", "property": "lattice thermal conductivity", "of": {"temperature_K": 600}, "method": {"name": "the phonons' Boltzmann equation with three-phonon, four-phonon and isotope scattering, and wave-like tunnelling between branches, on forces from r²SCAN", "program": "The DFT code, phono3py 4.13 and FourPhonon 1.3, with our own scripts for the force constants", "known_error": "In our test of r²SCAN near 300 K on 7 crystals with such strongly damped phonons, it was typically a factor of 1.4 from the measured value, and mostly too low."}, "notes": ["The conductivity is the ordered model's. Scattering by disorder is left out, so the disordered alloy's may be several times lower, above all where it mixes unlike masses.", "The conductivity is a mean over directions, for the perfect lattice as it is at 0 K, whether or not that survives to this temperature.", "The force constants were fitted to the forces in 92 randomly displaced supercells, with Born charges found by perturbation theory with r²SCAN.", "The strongest bonds set the cubic forces' share, which says little of a loosely held atom.", "The carriers' medians are weighted by the heat that each mode carries, and that of the free path needn't be the product of the other two. These medians follow whichever modes still carry the heat, so more scattering can raise them.", "Branches are counted from the lowest at each wavevector.", "The phonons' mesh has 441 wavevectors, and a listed mode's share of the heat is that of all its equivalent wavevectors together. The modes nearest Γ also stand for the longer waves that the mesh misses, so their shares, and those of the lowest frequencies, depend on the mesh.", "Tunnelling between branches is in the conductivity, and is left out of the shares of the heat and of the medians. Tunnelling isn't calculated again for any figure in grains, with one isotope or without four-phonon scattering.", "The grains' walls are taken to scatter every phonon.", "Wavevectors q are in the reciprocal axes of the conventional cell.", "The values leave out spin–orbit coupling.", "The remaining notes are on the crystal's structure and ground state.", "In a wide-gap oxide of Ti, V, Nb, Ta, Mo or W, the gap in r²SCAN is typically 0 to 15% below the measured edge of absorption, by our tests."], "caution": "Some of these results are doubtful; see the notes after them.", "structure": {"cell": {"a": 5.137, "c": 27.725}, "sites": [["Li", "3a", 0, 0, 0], ["Li", "3a", 0, 0, 0.248], ["Li", "3a", 0, 0, 0.4984], ["Li", "3a", 0, 0, 0.7486], ["Ta", "3a", 0, 0, 0.3573], ["Nb", "3a", 0, 0, 0.1076], ["Nb", "3a", 0, 0, 0.6077], ["Nb", "3a", 0, 0, 0.8577], ["O", "9b", 0.0099, 0.3783, 0.4732], ["O", "9b", 0.0105, 0.6318, 0.723], ["O", "9b", 0.0101, 0.6316, 0.2232], ["O", "9b", 0.0108, 0.3799, 0.9732]], "relaxed_in": "r²SCAN", "starting_structure": "an ordered model of a disordered alloy, made by putting other elements into a structure from the Materials Project or the Crystallography Open Database and relaxing it with the learned potential PET-OMat"}, "values": {"conductivity_W_per_m_K": 2.2, "conductivity_by_axis_W_per_m_K": {"a": 2.2, "b": 2.2, "c": 2.3}, "isotopically_pure_conductivity_W_per_m_K": 2.2, "conductivity_in_100_nm_grains_W_per_m_K": 2.1, "lattice_thermal_diffusivity_mm2_per_s": 0.61, "isochoric_heat_capacity_MJ_per_m3_K": 3.62, "heat_carriers": {"median_free_path_nm": 8.5, "median_speed_km_per_s": 3.4, "median_lifetime_ps": 2.2, "percent_of_heat_capacity_that_carries_half_the_heat": 0.57}, "frequency_below_which_heat_is_carried_cm-1": {"50%": 78, "90%": 288}, "percent_of_heat_by_frequency_cm-1": {"0 to 50": 28, "50 to 100": 40, "100 to 150": 16, "150 to 200": 4, "200 to 250": 1, "250 to 300": 1, "300 to 350": 1, "350 to 400": 1, "400 to 450": 2, "450 to 500": 1, "over 500": 5}, "percent_of_heat_by_branch": {"1": 20, "2": 27, "3": 24, "4": 5, "5": 6, "6": 3, "7 to 60": 16}, "modes_that_carry_the_most_heat": [{"branch": 2, "at": "q = (0, 1/7, 1/3)", "equivalent_wavevectors": 6, "frequency_cm-1": 49, "speed_km_per_s": 4.3, "lifetime_ps": 6.2, "percent_of_heat": 4.3}, {"branch": 3, "at": "q = (1/7, 0, 0)", "equivalent_wavevectors": 6, "frequency_cm-1": 69, "speed_km_per_s": 6.1, "lifetime_ps": 2.6, "percent_of_heat": 4.2}, {"branch": 2, "at": "q = (1/7, 0, 0)", "equivalent_wavevectors": 6, "frequency_cm-1": 46, "speed_km_per_s": 4.3, "lifetime_ps": 5.2, "percent_of_heat": 4.2}, {"branch": 3, "at": "q = (0, 0, 1/3)", "equivalent_wavevectors": 2, "frequency_cm-1": 27, "speed_km_per_s": 6.7, "lifetime_ps": 22, "percent_of_heat": 4.1}, {"branch": 3, "at": "q = (1/7, 0, 1/3)", "equivalent_wavevectors": 6, "frequency_cm-1": 78, "speed_km_per_s": 6.2, "lifetime_ps": 2.6, "percent_of_heat": 3.8}, {"branch": 3, "at": "q = (0, 1/7, 1/3)", "equivalent_wavevectors": 6, "frequency_cm-1": 71, "speed_km_per_s": 5.5, "lifetime_ps": 2.2, "percent_of_heat": 2.5}, {"branch": 1, "at": "q = (1/7, 0, 1/3)", "equivalent_wavevectors": 6, "frequency_cm-1": 43, "speed_km_per_s": 3.5, "lifetime_ps": 5.3, "percent_of_heat": 2.5}, {"branch": 1, "at": "q = (1/7, 0, 0)", "equivalent_wavevectors": 6, "frequency_cm-1": 39, "speed_km_per_s": 3.5, "lifetime_ps": 4.3, "percent_of_heat": 2.3}], "heat_capacity_weighted_anharmonic_linewidth_percent_of_frequency": 7.7, "that_linewidth_without_four_phonon_scattering_percent": 4.6, "cubic_forces_at_classical_thermal_displacements_percent_of_harmonic": 22, "four_phonon_percent_of_heat_carrying_phonons_scattering": 11, "tunnelling_percent_of_conductivity": 39}, "ground_state": {"method": "r²SCAN", "program": "dft", "energy_above_hull_meV_per_atom": 1, "magnetic_order": "none"}, "notes_on_the_results": {"notes": ["The conductivity would be 9% higher without four-phonon scattering, and unchanged in the relaxation-time approximation.", "Our own correction for the longest sound waves, which phono3py's mesh samples poorly, gives 6% of the conductivity.", "At 600 K its phonons are strongly damped. Heat then also shifts their frequencies, which is left out, and can change the value by a third or more.", "A separate calculation of its harmonic spectrum, by frozen waves, found no imaginary mode at its own wavevectors."]}, "run_times": {"this_property": ["Drawing of randomly displaced supercells: 2 s on 4 vCPUs (AMD EPYC).", "r²SCAN single point, 88 runs: from 7 s (60 atoms, 2×2×2 k-mesh) to 29 s (80 atoms, 2×2×2 k-mesh) on 16 vCPUs, summing to 18 min.", "r²SCAN single point, 8 runs: from 18 s (60 atoms, 6 k-points) to 24 s (80 atoms, 3 k-points) on 4 vCPUs (AMD EPYC), summing to 3.0 min.", "r²SCAN DFPT permittivity and Born charges with their ground state (20 atoms, 49 k-points, 49-point k-mesh for the density and further k-points of its own for the field's response): 18 s on 16 vCPUs (AMD EPYC).", "phono3py and FourPhonon, phonon Boltzmann transport with three-phonon scattering and randomly sampled four-phonon processes, after a fit of force constants to given forces (20 atoms, 441 three-phonon q-points): 9.7 min on 16 vCPUs (Intel Xeon).", "Together these used 7.7 vCPU-hours."]}}